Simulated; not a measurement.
{"formula": "LiV(HPO4)(PO4)", "space_group": "P2_1", "property": "band gap", "method": {"name": "HSE06, without phonons or spin–orbit coupling", "program": "dft", "known_error": "In our tests on seven magnetic oxides of Ti or V, HSE06's gap was 0.9 to 2.2 eV wider than the measured one."}, "notes": ["Excitations within a partly filled d shell can absorb light far below this gap.", "Coordinates of k are in the reciprocal axes of the conventional cell.", "The remaining notes are on the crystal's structure and ground state.", "r²SCAN+U can choose the wrong magnetic order, or give one to a crystal that really has none.", "A U can give moments to a compound with one d electron that really has none, as it does the metal SrVO₃, and VO₂, whose ions really pair."], "values": {"band_gap_eV": 2.73, "gap_type": "direct", "valence_top_at": "zone-boundary point k = (0.5, 0, −0.5)", "conduction_bottom_at": "zone-boundary point k = (0.5, 0, −0.5)", "least_direct_gap_eV": 2.73, "sizes_of_the_largest_moments_within_atomic_spheres_μB": {"V": 0.77}}, "structure": {"cell": {"a": 4.817, "b": 7.884, "c": 7.365, "beta": 104.92}, "sites": [["Li", "2a", 0.1494, 0, 0.103], ["V", "2a", 0.2621, 0.6202, 0.2662], ["H", "2a", 0.2957, 0.6374, 0.7667], ["P", "2a", 0.116, 0.9653, 0.4841], ["P", "2a", 0.373, 0.2832, 0.0063], ["O", "2a", 0.0109, 0.5588, 0.6955], ["O", "2a", 0.0773, 0.452, 0.3805], ["O", "2a", 0.1098, 0.1788, 0.9005], ["O", "2a", 0.2123, 0.7882, 0.4425], ["O", "2a", 0.2718, 0.4547, 0.0598], ["O", "2a", 0.3912, 0.063, 0.6005], ["O", "2a", 0.4117, 0.8026, 0.1136], ["O", "2a", 0.495, 0.1773, 0.1863]], "relaxed_in": "r²SCAN+U (U = 1 eV on V)", "starting_structure": "a calculated one from the Alexandria database"}, "ground_state": {"method": "r²SCAN+U", "program": "dft", "energy_above_hull_meV_per_atom": 22, "band_gap_eV": 1.14, "magnetic_order": "ferromagnetic"}, "notes_on_the_results": {"notes": ["Both edges belong to the majority spin."]}, "run_times": {"this_property": ["HSE06 single point with band energies (26 atoms, 36 k-points, bands at 8 k-points, spin-polarised): 67 s on 16 vCPUs (AMD EPYC)."]}}